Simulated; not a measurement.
{"formula": "C15H11BrO", "space_group": "P-1", "property": "Bader charges", "method": {"name": "r²SCAN+rVV10, with Bader's analysis of the density", "program": "our DFT code", "known_error": "In our tests on over 100 crystals, our DFT code's and VASP's mean charges of an element differed by 0.01 e in the median, and by about 0.3 e at most, in perchlorates, where our DFT code's match a calculation with all the electrons."}, "notes": ["Sites are numbered by element in the order of the structure's list, and are given only where an element's atoms differ by 0.05 e or more.", "A Bader charge is not an oxidation state: in a salt it's usually smaller, and in an alloy it also counts how the atoms share the space.", "Our own script averages the atoms' charges, and gives any maximum of the density on a bond between two like atoms of a non-metal or metalloid to those atoms.", "The remaining notes are on the crystal's structure and ground state.", "In a crystal of molecules, the gap in r²SCAN+rVV10 was typically 35 to 45% narrower than by G₀W₀ in our tests."], "structure": {"cell": {"a": 5.8, "b": 7.485, "c": 13.227, "alpha": 80.92, "beta": 89, "gamma": 86.49}, "sites": [["C", "2i", 0.0064, 0.1553, 0.1727], ["C", "2i", 0.014, 0.7859, 0.5509], ["C", "2i", 0.0745, 0.1661, 0.3496], ["C", "2i", 0.0742, 0.8022, 0.7344], ["C", "2i", 0.0968, 0.2779, 0.6168], ["C", "2i", 0.1572, 0.2585, 0.5201], ["C", "2i", 0.1731, 0.3084, 0.7956], ["C", "2i", 0.2282, 0.0799, 0.161], ["C", "2i", 0.245, 0.331, 0.6926], ["C", "2i", 0.2985, 0.0909, 0.339], ["C", "2i", 0.3105, 0.3575, 0.8703], ["C", "2i", 0.3727, 0.0466, 0.2453], ["C", "2i", 0.4061, 0.5442, 0.2587], ["C", "2i", 0.459, 0.4046, 0.6667], ["C", "2i", 0.4798, 0.5668, 0.1569], ["H", "2i", 0.0087, 0.2505, 0.8165], ["H", "2i", 0.0794, 0.7503, 0.3591], ["H", "2i", 0.2469, 0.7428, 0.7254], ["H", "2i", 0.2431, 0.4847, 0.2794], ["H", "2i", 0.2512, 0.34, 0.9493], ["H", "2i", 0.2871, 0.048, 0.0874], ["H", "2i", 0.3331, 0.275, 0.4927], ["H", "2i", 0.3747, 0.5224, 0.0996], ["H", "2i", 0.4147, 0.0652, 0.4036], ["H", "2i", 0.4551, 0.0138, 0.7631], ["H", "2i", 0.4809, 0.5779, 0.412], ["O", "2i", 0.2226, 0.7815, 0.5321], ["Br", "2i", 0.1888, 0.7998, 0.9441]], "relaxed_in": "r²SCAN+rVV10", "starting_structure": "a measured one from the Crystallography Open Database"}, "values": {"mean_charges_e": {"C": 0.03, "H": 0.07, "O": -1.19, "Br": -0.11}, "charges_of_unlike_sites_e": {"C1": -0.13, "C2": 1.0, "C3": -0.04, "C4": 0.01, "C5": -0.05, "C6": -0.05, "C7": -0.05, "C8": -0.01, "C9": -0.01, "C10": -0.03, "C11": -0.04, "C12": -0.02, "C13": -0.04, "C14": -0.03, "C15": -0.05, "H1": 0.06, "H2": 0.08, "H3": 0.11, "H4": 0.06, "H5": 0.05, "H6": 0.08, "H7": 0.08, "H8": 0.05, "H9": 0.1, "H10": 0.08, "H11": 0.07}, "mean_basin_volumes_Å3": {"C": 10.7, "H": 6.2, "O": 17.9, "Br": 35.4}}, "ground_state": {"method": "r²SCAN+rVV10", "program": "our DFT code", "energy_above_hull_meV_per_atom": 209, "magnetic_order": "none"}, "run_times": {"this_property": ["Our DFT code, r²SCAN+rVV10 single point with Bader charges (56 atoms, 80 k-points): 30 s on 16 vCPUs (AMD EPYC)."]}}